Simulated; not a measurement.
{"material": "Ti2Rh", "structure_type": "space group I4/mmm", "space_group": "I4/mmm (139)", "method": "Plane-wave PAW DFT, on a perfect, fully ordered crystal. r²SCAN, PBEsol and RPBE each relaxed it at 0 K within its space group, and searched its primitive cell for a lower electronic or magnetic state. Each keeps its own lattice. The main method is r²SCAN, whose lattice and moments any further method takes, with no such search. Spin–orbit coupling is left out unless it's named. Each film or square line is a flawless single crystal at 295 K, with the bulk's bands, and with walls that are assumed to scatter every electron diffusely. Grain boundaries, liners, surface states and confinement are left out, so the narrowest widths only show that model's limit. It's solved in the relaxation-time approximation, in which each state takes the transport time of the nearest patch of the Fermi surface in the bulk's full Boltzmann solution for scattering by phonons. A mean is over 192 evenly spread orientations, as for long grains in series.", "lab_check": "This model passed its lab check on elemental metals' films. With diffuse faces the main method differed from 16 measured rises in resistivity of thin single-crystal films, of 6 elemental metals and nearly all from one laboratory, by 39% on average (12 too low), where our limit for passing is 50%, and gave about half of the one magnet's. It differed from 12 less certain values by a factor of 1.5 on average. An earlier study of this model missed a stricter limit on more films. Lines are unchecked. No compound has a firm check.", "conventional_cell_by_method": {"r²SCAN": {"a_A": 3.0495, "c_A": 9.8109}, "PBEsol": {"a_A": 3.0332, "c_A": 9.6863}, "RPBE": {"a_A": 3.091, "c_A": 9.9307}}, "primitive_cell_in_r²SCAN": {"vectors_A": [[-1.5248, 1.5248, 4.9054], [1.5248, -1.5248, 4.9054], [1.5248, 1.5248, -4.9054]], "fractional_sites": [["Ti", 0.3384, 0.3384, 0.0], ["Ti", 0.6616, 0.6616, 0.0], ["Rh", 0.0, 0.0, 0.0]]}, "largest_difference_from_a_fuller_solution_on_the_Cartesian_axes_at_5_to_20_nm_percent": {"r²SCAN": 2.5, "PBEsol": 1.8, "RPBE": 2.3, "r²SCAN with spin–orbit coupling": 2.5}, "widths_nm": [2, 3, 4, 5, 7, 10, 15, 20, 30, 50], "mean_resistivity_uohm_cm": {"r²SCAN": {"bulk": 10.5, "film": [43.7, 33.8, 28.6, 25.3, 21.3, 18.2, 15.6, 14.3, 13.0, 11.9], "line": [87.7, 62.3, 49.5, 41.8, 32.8, 26.0, 20.7, 18.0, 15.4, 13.3]}, "PBEsol": {"bulk": 10.1, "film": [41.6, 32.2, 27.2, 24.1, 20.4, 17.4, 15.0, 13.7, 12.5, 11.5], "line": [83.3, 59.2, 47.1, 39.7, 31.2, 24.8, 19.8, 17.3, 14.7, 12.8]}, "RPBE": {"bulk": 12.1, "film": [46.2, 36.0, 30.5, 27.1, 23.1, 19.9, 17.3, 15.9, 14.6, 13.5], "line": [89.9, 64.3, 51.4, 43.6, 34.5, 27.7, 22.3, 19.7, 17.0, 14.9]}, "r²SCAN with spin–orbit coupling": {"bulk": 10.6, "film": [44.0, 34.0, 28.7, 25.4, 21.4, 18.3, 15.7, 14.4, 13.0, 12.0], "line": [88.1, 62.6, 49.8, 42.0, 33.0, 26.2, 20.8, 18.1, 15.5, 13.4]}}, "least_and_most_of_the_orientations_tried_in_r²SCAN_uohm_cm": {"film": {"5 nm": [13.8, 46.6], "10 nm": [11.3, 31.1], "20 nm": [9.85, 22.8]}, "line": {"5 nm": [25.6, 74.0], "10 nm": [17.0, 44.3], "20 nm": [12.5, 29.3]}}, "by_top_face_in_r²SCAN_uohm_cm": {"(001), with the current along [100]": {"film": {"5 nm": 17.8, "10 nm": 13.3, "20 nm": 10.7}, "line": {"5 nm": 38.0, "10 nm": 22.8, "20 nm": 15.2}}, "(001), with the current at right angles to [100]": {"film": {"5 nm": 17.8, "10 nm": 13.3, "20 nm": 10.7}, "line": {"5 nm": 38.0, "10 nm": 22.8, "20 nm": 15.2}}, "(100), with the current along [010]": {"film": {"5 nm": 27.2, "10 nm": 17.8, "20 nm": 12.8}, "line": {"5 nm": 38.0, "10 nm": 22.8, "20 nm": 15.2}}, "(100), with the current at right angles to [010]": {"film": {"5 nm": 46.6, "10 nm": 31.1, "20 nm": 22.8}, "line": {"5 nm": 74.0, "10 nm": 44.3, "20 nm": 29.3}}, "(110), with the current along [1-10]": {"film": {"5 nm": 13.8, "10 nm": 11.3, "20 nm": 9.85}, "line": {"5 nm": 25.6, "10 nm": 17.0, "20 nm": 12.5}}, "(110), with the current at right angles to [1-10]": {"film": {"5 nm": 33.7, "10 nm": 25.9, "20 nm": 21.0}, "line": {"5 nm": 72.5, "10 nm": 43.4, "20 nm": 28.6}}, "(101), with the current along [010]": {"film": {"5 nm": 26.1, "10 nm": 17.2, "20 nm": 12.5}, "line": {"5 nm": 38.1, "10 nm": 22.9, "20 nm": 15.2}}, "(101), with the current at right angles to [010]": {"film": {"5 nm": 41.1, "10 nm": 28.1, "20 nm": 21.1}, "line": {"5 nm": 68.8, "10 nm": 41.5, "20 nm": 27.6}}, "(111), with the current along [1-10]": {"film": {"5 nm": 14.8, "10 nm": 11.7, "20 nm": 10.0}, "line": {"5 nm": 25.8, "10 nm": 17.1, "20 nm": 12.5}}, "(111), with the current at right angles to [1-10]": {"film": {"5 nm": 35.8, "10 nm": 26.2, "20 nm": 20.8}, "line": {"5 nm": 70.0, "10 nm": 42.0, "20 nm": 27.8}}}, "mean_resistivity_of_a_10_nm_line": {"range_across_methods_as_percent_of_their_mean": 11.0, "over_copper's_in_the_same_functional": {"r²SCAN": 3.21, "PBEsol": 3.09, "RPBE": 3.19, "r²SCAN with spin–orbit coupling": 3.22}}, "mean_resistivity_of_a_5_nm_line": {"range_across_methods_as_percent_of_their_mean": 9.2, "over_copper's_in_the_same_functional": {"r²SCAN": 2.88, "PBEsol": 2.77, "RPBE": 2.82, "r²SCAN with spin–orbit coupling": 2.89}}, "run_times": ["r²SCAN relaxation of the crystal, with a search for lower electronic states, in the DFT code (3 atoms): 268 s on 32 vCPUs (AMD EPYC 9755).", "PBEsol relaxation of the crystal, with a search for lower electronic states, in the DFT code (3 atoms): 344 s on 32 vCPUs (Intel Xeon).", "RPBE relaxation of the crystal, with a search for lower electronic states, in the DFT code (3 atoms): 282 s on 32 vCPUs (AMD EPYC 9755).", "r²SCAN phonons and phonon-limited resistivity, in the DFT code (3 atoms): 1,767 s on 32 vCPUs (Intel Xeon).", "PBEsol phonons and phonon-limited resistivity, in the DFT code (3 atoms): 1,045 s on 32 vCPUs (AMD EPYC 9755).", "RPBE phonons and phonon-limited resistivity, in the DFT code (3 atoms): 413 s on 32 vCPUs (AMD EPYC).", "r²SCAN with spin–orbit coupling phonons and phonon-limited resistivity, in the DFT code (3 atoms): 17,531 s on 32 vCPUs (AMD EPYC)."]}